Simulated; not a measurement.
{"material": "amorphous SiO₂/largely crystalline HfO₂ with an oxide layer of 75% La and 25% P", "family": "dipole layers between amorphous silica and largely crystalline hafnia", "design": {"dopant": "La", "codopant": "P", "share": 25}, "added_cations_1e14_per_cm2": {"La": 5.44, "P": 1.81}, "method": "Learned potentials made this structure. NEP89 quenched the two films, and PET-MAD relaxed them, and then, with every mass set to 25 u, melted the middle of the stack at 5000 K, held it at 3200 K for 4.5 ps, cooled it to 1400 K in 9 ps and then to 100 K, and relaxed it. r²SCAN at 500 eV (PAW, Γ point, dipole correction) then relaxed it for up to 12 steps, towards 0.12 eV/Å. Atoms tagged 0 stayed where the potentials put them, and those tagged 2 moved as one body. The undoped stacks' and crystalline oxides' values were calculated beforehand in the DFT code, with the same PAW files. A threshold shift is the vacuum step of a blank, which is the same stack with a layer of HfO₂, less this stack's. In trials with P alone, no chain of bonds joined the silica to the hafnia in 3 of 16 cells. The shift of such a cell is that of two separate faces with the oxide between them, and not of a bonded gate stack.", "check_against_measurements": "This method missed its check: for six elements, differences between mean shifts were 0.32 V off, where 0.25 was allowed and predicting no change gives 0.44. That supports a large change's direction, and not its size. The other quantities are unchecked. No measured shift was compared for P.", "limits": "There is no silicon channel, gate metal or fixed charge, and the layer was put at the interface by hand. The potentials have no explicit long-range electrostatics. PET-MAD's energies favour large dipoles more than r²SCAN's do, so it probably exaggerates differences between layers. The slab's free faces can set its gap. The melt's height is fixed by an assumed volume for each oxide, which the added thickness mostly repeats.", "note": "This is one small glass. Its step scatters from glass to glass by 0.6 to 1.2 V, depending on the layer, so only the mean of many is a prediction. A state's shares are as the DFT code divides it among the atoms, and another division would give other shares.", "zero_of_the_shifts": "The blank only adds HfO₂ to HfO₂, which should shift nothing, yet its vacuum step lies 0.26 ± 0.05 V from that of the stack with no layer, for an unknown cause. So the zero of these shifts is unsure by about that much, and those from the blank were mostly more negative than the measured ones.", "threshold_shift_of_all_cells_V": {"mean": -0.515, "standard_error": 0.074, "cells": 128, "mean_from_the_stack_with_no_layer": -0.25}, "r2SCAN": {"vacuum_step_hafnia_less_silica_eV": -2.087, "slab_gap_eV": 3.787, "highest_filled_state_shares": {"O": 0.92, "Si": 0.04, "Hf": 0.0, "La": 0.04, "P": 0.0}, "lowest_empty_state_shares": {"O": 0.41, "Si": 0.0, "Hf": 0.59, "La": 0.0, "P": 0.0}, "threshold_shift_V": 0.542, "largest_force_left_eV_per_angstrom": 0.105, "dopants": {"La": {"effective_coordination_number": 5.19, "oxygen_bond_angstrom": 2.409, "share_of_its_oxygens_on_Si": 0.5, "share_of_its_oxygens_on_Hf": 0.5}, "P": {"effective_coordination_number": 3.97, "oxygen_bond_angstrom": 1.547, "share_of_its_oxygens_on_Si": 0.12, "share_of_its_oxygens_on_Hf": 0.5}}, "Si_O_Si_bridges": 40, "oxygens_on_one_Si": 16, "O_O_bonds": 0}, "structure_from_the_learned_potentials": {"cell_angstrom": [10.5, 10.5, 30.0], "elements": "O Si Si Si O O O Si O O O O O O O Si O O Si Si O O Si O O Si O O Si O Si O Si O Si O O O Si O O O O O Si Si O O O Si O O O O Si O O Si O O O O O Si O Si O Si Si Si O O O O O Hf O Hf O O Hf Hf Hf Hf Hf O O O Hf O O O O Hf O Hf O O O O O O O O O O O O O Hf O Hf Hf O Hf Hf O O O O Hf Hf O O O Hf O O Hf O Hf Hf Hf O O O Hf O O O O Hf O O O La La La O O O O La O O La O O P O O O O La P O", "tags": "1110101001101010110001001000111010000111111011110110101010000101001110101111211111112121212222212212122212221221222111112111222111222211221221211111111111111111111111", "positions_angstrom": [[2.358, 9.59, 14.869], [6.306, 9.814, 10.483], [10.237, 9.87, 17.611], [6.634, 8.382, 7.696], [3.886, 1.594, 11.657], [3.826, 2.789, 9.011], [7.376, 10.42, 11.588], [9.465, 2.589, 8.463], [0.504, 2.255, 8.0], [6.403, 4.383, 13.814], [9.736, 5.149, 10.472], [0.215, 10.23, 7.957], [5.643, 8.569, 11.298], [9.564, 5.928, 6.276], [5.433, 0.59, 9.951], [0.152, 10.073, 6.322], [8.62, 3.652, 12.394], [6.978, 5.43, 11.533], [8.408, 1.641, 6.027], [4.251, 2.934, 7.471], [5.741, 6.997, 7.698], [9.263, 10.088, 16.285], [5.97, 5.375, 7.618], [7.142, 5.053, 6.555], [4.422, 5.365, 10.906], [5.689, 0.572, 6.289], [8.088, 7.968, 7.152], [10.138, 7.206, 8.586], [9.628, 3.689, 11.112], [9.768, 7.64, 11.071], [5.838, 4.734, 10.578], [8.391, 1.663, 7.661], [0.703, 1.482, 11.664], [6.766, 9.087, 9.138], [2.854, 0.858, 6.334], [1.548, 0.157, 5.662], [4.211, 0.313, 5.619], [1.204, 0.936, 10.193], [10.442, 6.58, 10.038], [8.476, 5.874, 13.882], [5.77, 3.083, 10.881], [9.719, 0.912, 12.026], [0.596, 3.136, 11.572], [4.683, 4.481, 7.172], [8.607, 10.461, 12.661], [4.981, 8.321, 12.747], [5.688, 7.16, 13.706], [9.151, 2.559, 10.037], [3.076, 2.492, 6.409], [7.718, 4.924, 12.88], [1.504, 6.397, 10.239], [6.43, 4.784, 9.054], [9.238, 9.048, 13.136], [9.149, 4.119, 8.067], [5.367, 5.636, 14.282], [2.651, 0.53, 7.945], [3.43, 7.953, 12.566], [9.586, 7.378, 7.053], [9.504, 0.503, 5.628], [8.792, 3.213, 5.628], [6.974, 1.133, 5.438], [1.643, 1.147, 12.884], [6.045, 9.573, 6.783], [4.649, 2.004, 10.287], [5.433, 1.809, 7.325], [8.686, 4.574, 6.573], [7.959, 0.589, 14.082], [8.735, 0.96, 15.513], [10.47, 8.189, 12.419], [1.196, 0.878, 8.578], [7.829, 1.808, 16.502], [10.424, 8.464, 6.156], [5.004, 2.893, 16.895], [4.59, 5.42, 20.368], [1.636, 2.24, 20.98], [8.317, 6.808, 19.057], [10.132, 1.378, 22.747], [3.025, 3.637, 20.303], [6.728, 0.36, 18.73], [8.269, 2.821, 20.957], [5.061, 1.464, 18.296], [9.886, 4.26, 20.396], [9.861, 9.53, 20.426], [6.503, 9.536, 20.343], [6.632, 5.157, 24.135], [1.352, 4.846, 20.486], [4.884, 9.109, 24.5], [4.878, 2.893, 20.925], [4.884, 7.741, 23.029], [0.565, 7.01, 13.357], [3.128, 3.906, 22.55], [6.632, 6.624, 22.741], [10.136, 3.906, 22.552], [10.132, 5.155, 24.138], [3.13, 1.377, 22.744], [8.271, 1.673, 19.254], [4.879, 3.859, 24.5], [1.385, 9.105, 24.501], [8.271, 5.399, 20.711], [10.131, 6.625, 22.745], [3.629, 1.643, 14.74], [1.384, 3.858, 24.512], [1.381, 1.048, 24.562], [8.382, 1.052, 24.561], [4.33, 0.024, 17.093], [8.378, 6.303, 24.559], [6.639, 3.904, 22.552], [4.883, 1.05, 24.554], [4.714, 10.468, 20.321], [4.883, 2.491, 23.028], [6.64, 9.154, 22.546], [2.694, 9.977, 13.028], [1.381, 7.74, 23.027], [1.381, 6.302, 24.559], [8.383, 7.742, 23.027], [1.594, 6.017, 18.7], [10.029, 1.841, 14.949], [5.07, 7.809, 20.802], [1.349, 9.751, 20.502], [9.905, 8.52, 18.522], [10.132, 10.402, 24.132], [2.816, 0.489, 20.7], [2.761, 7.151, 19.971], [8.118, 6.76, 16.922], [3.134, 6.626, 22.745], [6.634, 10.405, 24.131], [10.134, 9.154, 22.545], [8.235, 0.166, 20.757], [6.517, 4.257, 20.424], [8.522, 8.029, 20.832], [1.381, 2.493, 23.036], [8.384, 2.495, 23.034], [3.131, 10.402, 24.131], [8.387, 3.86, 24.511], [6.912, 8.304, 18.826], [10.117, 5.844, 18.939], [3.131, 5.154, 24.136], [6.636, 1.376, 22.742], [5.525, 5.746, 15.898], [4.884, 6.302, 24.562], [8.386, 9.108, 24.502], [2.658, 0.514, 16.15], [3.131, 9.154, 22.544], [3.223, 1.79, 19.129], [4.578, 7.076, 18.366], [6.086, 7.91, 16.796], [2.493, 5.722, 12.069], [3.18, 4.196, 16.13], [4.901, 9.819, 13.436], [1.606, 6.079, 16.733], [6.633, 2.904, 18.914], [9.848, 0.444, 18.788], [10.142, 6.345, 15.393], [9.742, 3.986, 16.194], [6.804, 5.459, 18.757], [7.219, 4.148, 16.855], [1.046, 3.996, 14.561], [3.908, 5.057, 13.987], [4.278, 6.875, 19.843], [9.502, 3.19, 18.803], [2.862, 4.485, 18.473], [1.392, 2.418, 16.433], [1.16, 9.197, 12.061], [5.335, 1.768, 13.454], [0.299, 3.087, 15.536], [1.265, 10.038, 17.265]]}, "structure_after_r2SCAN": {"cell_angstrom": [10.5, 10.5, 30.0], "elements": "O Si Si Si O O O Si O O O O O O O Si O O Si Si O O Si O O Si O O Si O Si O Si O Si O O O Si O O O O O Si Si O O O Si O O O O Si O O Si O O O O O Si O Si O Si Si Si O O O O O Hf O Hf O O Hf Hf Hf Hf Hf O O O Hf O O O O Hf O Hf O O O O O O O O O O O O O Hf O Hf Hf O Hf Hf O O O O Hf Hf O O O Hf O O Hf O Hf Hf Hf O O O Hf O O O O Hf O O O La La La O O O O La O O La O O P O O O O La P O", "tags": "1110101001101010110001001000111010000111111011110110101010000101001110101111211111112121212222212212122212221221222111112111222111222211221221211111111111111111111111", "positions_angstrom": [[2.523, 10.043, 14.638], [6.37, 9.928, 10.425], [10.33, 10.374, 17.45], [6.634, 8.382, 7.696], [3.922, 1.386, 11.59], [3.826, 2.789, 9.011], [7.484, 10.508, 11.483], [9.465, 2.589, 8.463], [0.504, 2.255, 8.0], [6.541, 4.67, 13.915], [9.574, 5.288, 10.48], [0.215, 10.23, 7.957], [5.621, 8.785, 11.283], [9.564, 5.928, 6.276], [5.574, 0.723, 9.842], [0.152, 10.073, 6.322], [8.566, 3.768, 12.364], [6.867, 5.523, 11.526], [8.408, 1.641, 6.027], [4.251, 2.934, 7.471], [5.741, 6.997, 7.698], [9.362, 10.571, 16.135], [5.97, 5.375, 7.618], [7.142, 5.053, 6.555], [4.346, 5.459, 10.78], [5.689, 0.572, 6.289], [8.088, 7.968, 7.152], [10.138, 7.206, 8.586], [9.564, 3.802, 11.065], [9.761, 7.818, 11.037], [5.761, 4.806, 10.555], [8.391, 1.663, 7.661], [0.721, 1.679, 11.616], [6.766, 9.087, 9.138], [2.854, 0.858, 6.334], [1.548, 0.157, 5.662], [4.211, 0.313, 5.619], [1.242, 1.049, 10.182], [10.377, 6.665, 10.065], [8.598, 6.16, 13.644], [5.63, 3.164, 10.977], [9.757, 1.095, 11.979], [0.568, 3.318, 11.468], [4.683, 4.481, 7.172], [8.66, 10.63, 12.588], [5.04, 8.576, 12.766], [5.83, 7.434, 13.666], [9.101, 2.629, 10.028], [3.076, 2.492, 6.409], [7.762, 5.119, 12.813], [1.422, 6.443, 10.297], [6.43, 4.784, 9.054], [9.343, 9.259, 13.112], [9.149, 4.119, 8.067], [5.477, 5.935, 14.252], [2.651, 0.53, 7.945], [3.496, 8.178, 12.594], [9.586, 7.378, 7.053], [9.504, 0.503, 5.628], [8.792, 3.213, 5.628], [6.974, 1.133, 5.438], [1.676, 1.414, 12.842], [6.045, 9.573, 6.783], [4.651, 2.005, 10.267], [5.433, 1.809, 7.325], [8.686, 4.574, 6.573], [7.98, 0.827, 13.952], [8.772, 1.372, 15.314], [10.545, 8.428, 12.309], [1.196, 0.878, 8.578], [7.801, 2.231, 16.227], [10.424, 8.464, 6.156], [5.105, 3.365, 16.787], [4.652, 5.964, 20.21], [1.716, 2.758, 20.813], [8.372, 7.325, 18.869], [10.205, 1.94, 22.57], [3.095, 4.157, 20.114], [6.841, 0.855, 18.565], [8.377, 3.361, 20.794], [5.143, 1.915, 18.134], [9.937, 4.802, 20.192], [9.937, 10.059, 20.252], [6.603, 10.043, 20.154], [6.705, 5.719, 23.958], [1.411, 5.346, 20.281], [4.956, 9.671, 24.323], [4.942, 3.437, 20.766], [4.956, 8.303, 22.852], [0.689, 7.297, 13.263], [3.2, 4.468, 22.372], [6.704, 7.187, 22.564], [10.208, 4.468, 22.375], [10.204, 5.717, 23.961], [3.202, 1.939, 22.567], [8.35, 2.181, 19.117], [4.952, 4.422, 24.323], [1.457, 9.668, 24.324], [8.334, 5.946, 20.54], [10.204, 7.187, 22.568], [3.734, 2.232, 14.684], [1.456, 4.421, 24.335], [1.454, 1.61, 24.385], [8.454, 1.614, 24.384], [4.402, 0.508, 16.91], [8.451, 6.866, 24.382], [6.712, 4.466, 22.375], [4.956, 1.612, 24.377], [4.819, 11.01, 20.149], [4.955, 3.053, 22.851], [6.712, 9.716, 22.369], [2.794, 10.266, 12.731], [1.454, 8.302, 22.849], [1.453, 6.864, 24.382], [8.455, 8.304, 22.85], [1.671, 6.53, 18.502], [10.023, 2.263, 14.69], [5.12, 8.354, 20.625], [1.421, 10.295, 20.344], [9.971, 9.039, 18.365], [10.204, 10.964, 23.955], [2.909, 1.012, 20.538], [2.799, 7.676, 19.822], [8.196, 7.237, 16.745], [3.206, 7.188, 22.568], [6.707, 10.968, 23.954], [10.207, 9.717, 22.368], [8.332, 0.702, 20.611], [6.577, 4.79, 20.239], [8.566, 8.581, 20.657], [1.454, 3.055, 22.859], [8.456, 3.057, 22.856], [3.204, 10.964, 23.954], [8.46, 4.422, 24.333], [6.968, 8.808, 18.633], [10.188, 6.381, 18.762], [3.203, 5.717, 23.959], [6.708, 1.939, 22.564], [5.546, 6.119, 15.858], [4.956, 6.864, 24.385], [8.458, 9.671, 24.325], [2.725, 0.935, 15.921], [3.204, 9.716, 22.367], [3.304, 2.303, 18.961], [4.591, 7.616, 18.209], [6.112, 8.334, 16.588], [2.502, 5.895, 12.092], [3.231, 4.535, 15.991], [5.022, 10.06, 13.463], [1.65, 6.522, 16.55], [6.699, 3.381, 18.788], [9.947, 0.975, 18.605], [10.16, 6.749, 15.254], [9.797, 4.391, 15.96], [6.859, 5.968, 18.593], [7.306, 4.568, 16.714], [1.114, 4.353, 14.317], [4.044, 5.352, 13.887], [4.317, 7.41, 19.682], [9.49, 3.749, 18.589], [2.952, 5.008, 18.304], [1.385, 2.788, 16.215], [1.215, 9.436, 11.882], [5.457, 2.0, 13.443], [0.332, 3.478, 15.29], [1.36, 10.474, 17.084]]}, "run_times": ["melt and quench of 2 cells with the learned potential PET-MAD, 64 runs (166 atoms): 2,518 to 6,995 s each on 4 vCPUs (AMD EPYC, Intel Xeon).", "r²SCAN relaxation, 128 runs (166 atoms): 120 to 967 s each on 16 vCPUs (AMD EPYC, Intel Xeon).", "HSE06 single point, 4 runs (166 atoms): 465 to 1,938 s each on 16 vCPUs (AMD EPYC, Intel Xeon)."]}